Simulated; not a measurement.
{"series": "Al0.75Sc0.25N with 6 X on cation sites and 2 cation vacancies, in a cell of 48 formula units, stress-free", "what_changes": "the element X", "about": "These values are gathered from the members' own records, and the series may have further members that aren't given here. A pair of members is compared in the methods that have both. The methods disagree on it if two put it in opposite orders, each by more than any stated margin, and it's otherwise too close to tell if one is within that margin. Signs are counted likewise. A percentage is null where the mean size is within the margin. Agreement between methods doesn't show that they're right.", "quantities": [{"quantity": "the rock salt phase's energy over the wurtzite phase's, in meV per formula unit", "methods_and_checks": ["DFT, from structures that the learned potential PET-MAD proposed. Each semilocal functional has its own relaxations, and any other method is a single point on those of r²SCAN+rVV10. Rock salt's cations are always quasi-random. The nearest checks against measurements follow, for r²SCAN+rVV10. The dopant's share past which rock salt is lower than wurtzite, against where it first appears in films: 33% off on 4 values (mark 25%). This missed our marks. It's 49% against 35 to 40% in AlScN, 37% against 58% in ZnMgO, and 19% against 30% in AlCrN."], "members": [{"member": "Hf", "r²SCAN+rVV10": 52.6, "r²SCAN": 95.8, "PBEsol": -10.9, "LDA": -30.3, "HSE06": 66.1}, {"member": "Zr", "r²SCAN+rVV10": 69.3, "r²SCAN": 111.4, "PBEsol": 1.2, "LDA": -17.8, "HSE06": 78.8}, {"member": "Ti", "r²SCAN+rVV10": 32.4, "r²SCAN": 75.0, "PBEsol": -31.5, "LDA": -54.5, "HSE06": 47.1}, {"member": "Si", "r²SCAN+rVV10": 197.6, "r²SCAN": 240.5, "PBEsol": 114.0, "LDA": 92.7, "HSE06": 204.3}, {"member": "Ge", "r²SCAN+rVV10": 182.0, "r²SCAN": 227.3, "PBEsol": 104.6, "LDA": 84.3, "HSE06": 198.7}], "agreement": {"margin": 2.0, "all methods": {"on_each_member's_sign": {"agree": 2, "disagree": 3}, "on_each_pair's_order": {"agree": 10, "disagree": 0}}, "r²SCAN against r²SCAN+rVV10": {"on_each_member's_sign": {"agree": 5, "disagree": 0}, "on_each_pair's_order": {"agree": 10, "disagree": 0}, "mean_difference": 43.2, "mean_absolute_difference_as_percent_of_the_mean_size": 40.5, "mean_absolute_difference_in_changes_between_members_as_percent_of_their_mean_size": 1.5}, "PBEsol against r²SCAN+rVV10": {"on_each_member's_sign": {"agree": 2, "disagree": 2, "too_close_to_tell": 1}, "on_each_pair's_order": {"agree": 10, "disagree": 0}, "mean_difference": -71.3, "mean_absolute_difference_as_percent_of_the_mean_size": 66.8, "mean_absolute_difference_in_changes_between_members_as_percent_of_their_mean_size": 11.7}, "LDA against r²SCAN+rVV10": {"on_each_member's_sign": {"agree": 2, "disagree": 3}, "on_each_pair's_order": {"agree": 10, "disagree": 0}, "mean_difference": -91.9, "mean_absolute_difference_as_percent_of_the_mean_size": 86.1, "mean_absolute_difference_in_changes_between_members_as_percent_of_their_mean_size": 11.9}, "HSE06 against r²SCAN+rVV10": {"on_each_member's_sign": {"agree": 5, "disagree": 0}, "on_each_pair's_order": {"agree": 10, "disagree": 0}, "mean_difference": 12.2, "mean_absolute_difference_as_percent_of_the_mean_size": 11.4, "mean_absolute_difference_in_changes_between_members_as_percent_of_their_mean_size": 5.5}}}, {"quantity": "the wurtzite phase's gap, in eV", "methods_and_checks": ["DFT, from structures that the learned potential PET-MAD proposed. Each semilocal functional has its own relaxations, and any other method is a single point on those of r²SCAN+rVV10. The gap counts a defect's level. The nearest checks against measurements follow. The HSE06 gap, against AlScN, AlBN, AlYN and ZnMgO films: 12% off on 13 values (mark 10%); the changes are 39% off; 7 of 8 go the right way. This missed our marks."], "members": [{"member": "Hf", "r²SCAN+rVV10": 2.95, "r²SCAN": 2.98, "PBEsol": 2.5, "LDA": 2.45, "HSE06": 3.75}, {"member": "Zr", "r²SCAN+rVV10": 2.81, "r²SCAN": 2.83, "PBEsol": 2.38, "LDA": 2.35, "HSE06": 3.59}, {"member": "Ti", "r²SCAN+rVV10": 2.45, "r²SCAN": 2.44, "PBEsol": 1.98, "LDA": 1.78, "HSE06": 3.34}, {"member": "Si", "r²SCAN+rVV10": 2.88, "r²SCAN": 2.9, "PBEsol": 2.47, "LDA": 2.43, "HSE06": 3.74}, {"member": "Ge", "r²SCAN+rVV10": 2.92, "r²SCAN": 2.91, "PBEsol": 2.42, "LDA": 2.59, "HSE06": 3.72}], "agreement": {"margin": 0.03, "all methods": {"on_each_member's_sign": {"agree": 5, "disagree": 0}, "on_each_pair's_order": {"agree": 7, "disagree": 2, "too_close_to_tell": 1}}, "r²SCAN against r²SCAN+rVV10": {"on_each_member's_sign": {"agree": 5, "disagree": 0}, "on_each_pair's_order": {"agree": 8, "disagree": 0, "too_close_to_tell": 2}, "mean_difference": 0.01, "mean_absolute_difference_as_percent_of_the_mean_size": 0.6, "mean_absolute_difference_in_changes_between_members_as_percent_of_their_mean_size": 9.9}, "PBEsol against r²SCAN+rVV10": {"on_each_member's_sign": {"agree": 5, "disagree": 0}, "on_each_pair's_order": {"agree": 7, "disagree": 1, "too_close_to_tell": 2}, "mean_difference": -0.452, "mean_absolute_difference_as_percent_of_the_mean_size": 16.1, "mean_absolute_difference_in_changes_between_members_as_percent_of_their_mean_size": 19.8}, "LDA against r²SCAN+rVV10": {"on_each_member's_sign": {"agree": 5, "disagree": 0}, "on_each_pair's_order": {"agree": 8, "disagree": 0, "too_close_to_tell": 2}, "mean_difference": -0.482, "mean_absolute_difference_as_percent_of_the_mean_size": 17.2, "mean_absolute_difference_in_changes_between_members_as_percent_of_their_mean_size": 65.8}, "HSE06 against r²SCAN+rVV10": {"on_each_member's_sign": {"agree": 5, "disagree": 0}, "on_each_pair's_order": {"agree": 7, "disagree": 0, "too_close_to_tell": 3}, "mean_difference": 0.826, "mean_absolute_difference_as_percent_of_the_mean_size": 29.5, "mean_absolute_difference_in_changes_between_members_as_percent_of_their_mean_size": 25.2}}}, {"quantity": "the barrier to uniform reversal by the layered hexagonal structure, in meV per formula unit", "methods_and_checks": ["DFT, from structures that the learned potential PET-MAD proposed. Each semilocal functional has its own relaxations, and any other method is a single point on those of r²SCAN+rVV10. A barrier is its top over the starting state, so it leaves out the larger climb from any lower structure on the way. Barriers have no measured values. The nearest checks against measurements follow, for r²SCAN+rVV10. The steepest slope of a uniform reversal's energy against its polarisation, in stress-free cells, against alloy films' coercive fields: 4.0 times as large on 9 values (mark 50%). This missed our marks. In clamped AlScN it's 6 times. Films switch by nuclei and moving walls. That slope's relative changes, against those of coercive fields: the changes are 39% off; 12 of 14 go the right way. This met our marks."], "members": [{"member": "Hf", "note": "Its own record lists a doubt. In LDA, the reversed state of the route by the layered hexagonal structure had 2 of its 24 columns turn back.", "r²SCAN+rVV10": 69.8, "r²SCAN": 76.4, "PBEsol": 45.6, "HSE06": 68.6}, {"member": "Zr", "r²SCAN+rVV10": 77.8, "r²SCAN": 84.4, "PBEsol": 50.7, "LDA": 47.9, "HSE06": 74.2}, {"member": "Ti", "note": "Its own record lists a doubt. In LDA, the reversed state of the route by the layered hexagonal structure had 2 of its 24 columns turn back.", "r²SCAN+rVV10": 45.2, "r²SCAN": 51.1, "PBEsol": 27.0, "HSE06": 43.3}, {"member": "Si", "note": "Its own record lists a doubt. On the route by the layered hexagonal structure, in LDA, an atom ends on another site than its own, as when it fills a vacancy. That hop is part of the route's energies and of the charge that it moves.", "r²SCAN+rVV10": 180.9, "r²SCAN": 189.4, "PBEsol": 142.7, "LDA": 139.6, "HSE06": 178.4}, {"member": "Ge", "r²SCAN+rVV10": 154.7, "r²SCAN": 164.8, "PBEsol": 118.5, "LDA": 113.3, "HSE06": 154.8}], "agreement": {"margin": 2.0, "all methods": {"on_each_member's_sign": {"agree": 5, "disagree": 0}, "on_each_pair's_order": {"agree": 10, "disagree": 0}}, "r²SCAN against r²SCAN+rVV10": {"on_each_member's_sign": {"agree": 5, "disagree": 0}, "on_each_pair's_order": {"agree": 10, "disagree": 0}, "mean_difference": 7.54, "mean_absolute_difference_as_percent_of_the_mean_size": 7.1, "mean_absolute_difference_in_changes_between_members_as_percent_of_their_mean_size": 2.9}, "PBEsol against r²SCAN+rVV10": {"on_each_member's_sign": {"agree": 5, "disagree": 0}, "on_each_pair's_order": {"agree": 10, "disagree": 0}, "mean_difference": -28.8, "mean_absolute_difference_as_percent_of_the_mean_size": 27.2, "mean_absolute_difference_in_changes_between_members_as_percent_of_their_mean_size": 14.6}, "HSE06 against r²SCAN+rVV10": {"on_each_member's_sign": {"agree": 5, "disagree": 0}, "on_each_pair's_order": {"agree": 10, "disagree": 0}, "mean_difference": -1.82, "mean_absolute_difference_as_percent_of_the_mean_size": 1.8, "mean_absolute_difference_in_changes_between_members_as_percent_of_their_mean_size": 2.4}, "LDA against r²SCAN+rVV10": {"on_each_member's_sign": {"agree": 3, "disagree": 0}, "on_each_pair's_order": {"agree": 3, "disagree": 0}, "mean_difference": -37.5, "mean_absolute_difference_as_percent_of_the_mean_size": 27.2, "mean_absolute_difference_in_changes_between_members_as_percent_of_their_mean_size": 11.2}}}, {"quantity": "the barrier on the lowest free path found, in meV per formula unit", "methods_and_checks": ["DFT, from structures that the learned potential PET-MAD proposed. Each semilocal functional has its own relaxations, and any other method is a single point on those of r²SCAN+rVV10. A barrier is its top over the starting state, so it leaves out the larger climb from any lower structure on the way. On a free path the rows of atoms needn't reverse in step, so its barrier depends on the cell's size. The main method is r²SCAN+rVV10. The other methods have only the saddle that is highest in the main one. Barriers have no measured values. The nearest checks against measurements follow, for r²SCAN+rVV10. The steepest slope of a uniform reversal's energy against its polarisation, in stress-free cells, against alloy films' coercive fields: 4.0 times as large on 9 values (mark 50%). This missed our marks. In clamped AlScN it's 6 times. Films switch by nuclei and moving walls. That slope's relative changes, against those of coercive fields: the changes are 39% off; 12 of 14 go the right way. This met our marks."], "members": [{"member": "Hf", "note": "Its own record lists a doubt. The structure found as the free path's top lies no higher than an end of its path in PBEsol (26.1 meV per formula unit), so it's no top there, and isn't given as a barrier.", "r²SCAN+rVV10": 36.9, "r²SCAN": 39.0, "LDA": 24.0, "HSE06": 35.2}, {"member": "Zr", "note": "Its own record lists a doubt. The structure found as the free path's top lies no higher than an end of its path in LDA (27.4 meV per formula unit), so it's no top there, and isn't given as a barrier.", "r²SCAN+rVV10": 39.7, "r²SCAN": 41.5, "PBEsol": 28.9, "HSE06": 37.3}, {"member": "Ti", "note": "Its own record lists a doubt. The structure found as the free path's top lies no higher than an end of its path in PBEsol (1.3 meV per formula unit), so it's no top there, and isn't given as a barrier. The free path's top lies at 0.57 eV a cell in PET-MAD and 1.21 in r²SCAN+rVV10, where an atom has moved 0.09 Å from the path. So the search is a poor guide here, and it wasn't tested that this saddle still joins the two states.", "r²SCAN+rVV10": 25.7, "r²SCAN": 32.8, "LDA": 1.6, "HSE06": 23.8}, {"member": "Si", "note": "The free path began as the route by the layered hexagonal structure. Its own record lists a doubt. On the route by the layered hexagonal structure, in LDA, an atom ends on another site than its own, as when it fills a vacancy. That hop is part of the route's energies and of the charge that it moves.", "r²SCAN+rVV10": 66.1, "r²SCAN": 63.6, "PBEsol": 62.7, "LDA": 64.8, "HSE06": 63.0}, {"member": "Ge", "r²SCAN+rVV10": 61.8, "r²SCAN": 60.1, "PBEsol": 57.9, "LDA": 59.9, "HSE06": 58.7}], "agreement": {"margin": 2.0, "all methods": {"on_each_member's_sign": {"agree": 4, "disagree": 0, "too_close_to_tell": 1}, "on_each_pair's_order": {"agree": 10, "disagree": 0}}, "r²SCAN against r²SCAN+rVV10": {"on_each_member's_sign": {"agree": 5, "disagree": 0}, "on_each_pair's_order": {"agree": 10, "disagree": 0}, "mean_difference": 1.36, "mean_absolute_difference_as_percent_of_the_mean_size": 6.6, "mean_absolute_difference_in_changes_between_members_as_percent_of_their_mean_size": 21.8}, "HSE06 against r²SCAN+rVV10": {"on_each_member's_sign": {"agree": 5, "disagree": 0}, "on_each_pair's_order": {"agree": 10, "disagree": 0}, "mean_difference": -2.44, "mean_absolute_difference_as_percent_of_the_mean_size": 5.3, "mean_absolute_difference_in_changes_between_members_as_percent_of_their_mean_size": 3.8}, "LDA against r²SCAN+rVV10": {"on_each_member's_sign": {"agree": 3, "disagree": 0, "too_close_to_tell": 1}, "on_each_pair's_order": {"agree": 6, "disagree": 0}, "mean_difference": -10.0, "mean_absolute_difference_as_percent_of_the_mean_size": 21.1, "mean_absolute_difference_in_changes_between_members_as_percent_of_their_mean_size": 54.3}, "PBEsol against r²SCAN+rVV10": {"on_each_member's_sign": {"agree": 3, "disagree": 0}, "on_each_pair's_order": {"agree": 3, "disagree": 0}, "mean_difference": -6.03, "mean_absolute_difference_as_percent_of_the_mean_size": 10.8, "mean_absolute_difference_in_changes_between_members_as_percent_of_their_mean_size": 28.0}}}, {"quantity": "the polarisation that reverses by the layered hexagonal structure, in μC/cm²", "methods_and_checks": ["DFT, from structures that the learned potential PET-MAD proposed. Each semilocal functional has its own relaxations, and any other method is a single point on those of r²SCAN+rVV10. The nearest checks against measurements follow, for r²SCAN+rVV10. The polarisation, against the remanent one of AlScN, AlBN, AlYN, AlGdN, GaScN and ZnMgO films: 7% off on 15 values (mark 10%); the changes are 37% off; 6 of 6 go the right way. This met our marks."], "members": [{"member": "Hf", "note": "Its own record lists a doubt. In LDA, the reversed state of the route by the layered hexagonal structure had 2 of its 24 columns turn back.", "r²SCAN+rVV10": 89.7, "r²SCAN": 91.4, "PBEsol": 85.1}, {"member": "Zr", "r²SCAN+rVV10": 90.4, "r²SCAN": 91.9, "PBEsol": 86.1, "LDA": 84.8}, {"member": "Ti", "note": "Its own record lists a doubt. In LDA, the reversed state of the route by the layered hexagonal structure had 2 of its 24 columns turn back.", "r²SCAN+rVV10": 92.2, "r²SCAN": 94.5, "PBEsol": 84.3}, {"member": "Si", "note": "Its own record lists a doubt. On the route by the layered hexagonal structure, in LDA, an atom ends on another site than its own, as when it fills a vacancy. That hop is part of the route's energies and of the charge that it moves.", "r²SCAN+rVV10": 114.8, "r²SCAN": 115.0, "PBEsol": 113.5, "LDA": 114.8}, {"member": "Ge", "r²SCAN+rVV10": 112.8, "r²SCAN": 113.2, "PBEsol": 111.9, "LDA": 113.1}], "agreement": {"margin": 0.3, "all methods": {"on_each_member's_sign": {"agree": 5, "disagree": 0}, "on_each_pair's_order": {"agree": 8, "disagree": 2}}, "r²SCAN against r²SCAN+rVV10": {"on_each_member's_sign": {"agree": 5, "disagree": 0}, "on_each_pair's_order": {"agree": 10, "disagree": 0}, "mean_difference": 1.22, "mean_absolute_difference_as_percent_of_the_mean_size": 1.2, "mean_absolute_difference_in_changes_between_members_as_percent_of_their_mean_size": 7.6}, "PBEsol against r²SCAN+rVV10": {"on_each_member's_sign": {"agree": 5, "disagree": 0}, "on_each_pair's_order": {"agree": 8, "disagree": 2}, "mean_difference": -3.8, "mean_absolute_difference_as_percent_of_the_mean_size": 3.8, "mean_absolute_difference_in_changes_between_members_as_percent_of_their_mean_size": 23.8}, "LDA against r²SCAN+rVV10": {"on_each_member's_sign": {"agree": 3, "disagree": 0}, "on_each_pair's_order": {"agree": 3, "disagree": 0}, "mean_difference": -1.77, "mean_absolute_difference_as_percent_of_the_mean_size": 1.9, "mean_absolute_difference_in_changes_between_members_as_percent_of_their_mean_size": 24.2}}}]}